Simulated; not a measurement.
{"formula": "BaAgNbS4", "space_group": "P2_1/m", "property": "lattice thermal conductivity", "of": {"temperature_K": 300}, "method": {"name": "harmonic phonons by finite displacements in r²SCAN+rVV10", "program": "Our DFT code for the forces and phonopy 4.13 for the interpolation, with our own scripts for the force constants and sums", "known_error": "In our tests of r²SCAN, 11 of 136 crystals with a measured structure had an imaginary mode, and in 7 crystals whose lowest mode was at 20i to 73i cm⁻¹, VASP's lay within 9 cm⁻¹ of it."}, "notes": ["Wavevectors q are in the reciprocal axes of the conventional cell.", "The remaining notes are on the crystal's structure and ground state.", "r²SCAN+rVV10 puts Cu's and Ag's filled d levels too high, so such a compound's gap is typically 0.6 to 1.1 eV too narrow, and can close."], "values": {"conductivity_W_per_m_K": null}, "structure": {"cell": {"a": 6.093, "b": 7.125, "c": 8.524, "beta": 104.82}, "sites": [["Ag", "2e", 0.2096, 0.25, 0.3714], ["Ba", "2e", 0.2546, 0.25, 0.9194], ["Nb", "2e", 0.6991, 0.25, 0.3147], ["S", "2e", 0.8575, 0.25, 0.0959], ["S", "2e", 0.9565, 0.25, 0.5602], ["S", "4f", 0.4621, -0.0022, 0.2716]], "relaxed_in": "r²SCAN+rVV10", "starting_structure": "a calculated one from the Alexandria database"}, "ground_state": {"method": "r²SCAN+rVV10", "program": "our DFT code", "energy_above_hull_meV_per_atom": 64, "magnetic_order": "none"}, "notes_on_the_results": {"notes": ["No conductivity was calculated, since the Boltzmann equation needs every phonon to be real.", "There are imaginary modes at 1 of the 8 wavevectors that were calculated. The lowest calculated mode is 16i cm⁻¹ at q = (1/2, 0, 1/2). It has 50% of its kinetic energy on S, 27% on Ag and 21% on Ba, and moves the atoms mostly along b. S moves furthest. So the crystal would probably distort at 0 K, unless zero-point motion prevents it. Heat can make such a structure stable, which harmonic phonons can't show."]}, "run_times": {"this_property": ["Our DFT code, r²SCAN+rVV10 single point, 110 runs: from 7 s (14 atoms, 96 k-points) to 81 s (28 atoms, 48 k-points) on 16 vCPUs, summing to 69 min.", "Our DFT code, r²SCAN DFPT permittivity and Born charges with their ground state (14 atoms, 48 k-points, further k-points of its own for the field's response): 17 s on 16 vCPUs (AMD EPYC).", "phonopy, phonon spectrum and thermal properties from given force constants (14 atoms): 7 s on 4 vCPUs (Intel Xeon).", "phonopy, phonon density of states from given force constants (14 atoms): 3 s on 4 vCPUs (Intel Xeon).", "Together these used 19 vCPU-hours."]}}